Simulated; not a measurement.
{"formula": "C13H22O", "space_group": "P-1", "property": "spin–orbit splittings at the band edges", "method": {"name": "r²SCAN with spin–orbit coupling", "program": "dft", "known_error": "In our tests on 11 semiconductors with no atom heavier than tellurium, r²SCAN's split-off energies were typically 5% under the measured ones (in Carrier and Wei, arXiv:cond-mat/0403409), while its gaps are usually too narrow, and its spin splittings have had only one test against measurement (Sakano et al., arXiv:1205.3005)."}, "notes": ["The bands, and so the gap, were made self-consistent with spin–orbit coupling, with no atom moved.", "The crystal has an inversion, which with time reversal keeps every level twofold, so no band's spins are split.", "Coordinates of k are in the reciprocal axes of the conventional cell.", "The remaining notes are on the crystal's structure and ground state.", "In a crystal of molecules, the gap in r²SCAN+rVV10 was typically 35 to 45% narrower than by G₀W₀ in our tests."], "values": {"r²SCAN_gap_without_the_coupling_eV": 5.0, "r²SCAN_gap_with_the_coupling_eV": 5.0, "valence_top_at": "Γ", "conduction_bottom_at": "near k = (0.08, 0.08, −0.33)", "valence_spin_splitting_meV": 0, "valence_spin_splitting_coefficient_α_eV_Å": 0, "conduction_spin_splitting_meV": 0, "conduction_spin_splitting_coefficient_α_eV_Å": 0}, "structure": {"cell": {"a": 6.238, "b": 7.063, "c": 13.783, "alpha": 80.99, "beta": 80.47, "gamma": 82.22}, "sites": [["C", "2i", 0.0096, 0.2621, 0.4338], ["C", "2i", 0.0206, 0.3145, 0.2136], ["C", "2i", 0.0463, 0.6912, 0.1709], ["C", "2i", 0.0655, 0.2626, 0.9229], ["C", "2i", 0.1354, 0.4808, 0.1768], ["C", "2i", 0.1248, 0.2716, 0.7386], ["C", "2i", 0.212, 0.2969, 0.2613], ["C", "2i", 0.228, 0.8199, 0.163], ["C", "2i", 0.235, 0.2542, 0.3698], ["C", "2i", 0.3654, 0.3834, 0.1753], ["C", "2i", 0.3748, 0.392, 0.3993], ["C", "2i", 0.3508, 0.0474, 0.3844], ["C", "2i", 0.4734, 0.2661, 0.094], ["H", "2i", 0.0281, 0.2168, 0.5118], ["H", "2i", 0.0925, 0.8335, 0.5877], ["H", "2i", 0.0498, 0.7129, 0.0101], ["H", "2i", 0.0763, 0.5922, 0.5731], ["H", "2i", 0.05, 0.3005, 0.6707], ["H", "2i", 0.1352, 0.1113, 0.9314], ["H", "2i", 0.156, 0.9698, 0.161], ["H", "2i", 0.1974, 0.353, 0.917], ["H", "2i", 0.1936, 0.1203, 0.7474], ["H", "2i", 0.2569, 0.3627, 0.7298], ["H", "2i", 0.3158, 0.7845, 0.227], ["H", "2i", 0.302, 0.542, 0.3865], ["H", "2i", 0.2581, 0.9467, 0.3608], ["H", "2i", 0.3469, 0.807, 0.0961], ["H", "2i", 0.3529, 0.1991, 0.0659], ["H", "2i", 0.363, 0.0027, 0.463], ["H", "2i", 0.387, 0.3564, 0.4785], ["H", "2i", 0.4043, 0.8454, 0.8781], ["H", "2i", 0.4782, 0.4682, 0.1971], ["H", "2i", 0.54, 0.3791, 0.3579], ["H", "2i", 0.5575, 0.3581, 0.0323], ["H", "2i", 0.515, 0.0394, 0.3419], ["O", "2i", 0.1606, 0.7401, 0.776]], "relaxed_in": "r²SCAN+rVV10", "starting_structure": "a measured one from the Crystallography Open Database"}, "ground_state": {"method": "r²SCAN+rVV10", "program": "dft", "energy_above_hull_meV_per_atom": 133, "magnetic_order": "none"}, "notes_on_the_results": {"notes": ["Without the coupling, neither edge is a threefold level that lies clear of the other bands, so no split-off energy is given.", "The remaining notes are on the crystal's structure and ground state.", "Its volume ends 8% smaller than in the measured structure from which it began. The calculation leaves out thermal and zero-point expansion."]}, "run_times": {"this_property": ["r²SCAN single point, 2 runs (72 atoms): 7 s (24 k-points) and 25 s (72 k-points) on 16 vCPUs.", "r²SCAN single point with band energies, 3 runs (72 atoms, 24 k-points): from 10 s (bands at 44 k-points) to 67 s (bands at 103 k-points) on 16 vCPUs, summing to 94 s.", "r²SCAN+SOC single point with band energies (72 atoms, 24 k-points, with a search for the band edges over many further k-points): 38 s on 16 vCPUs (Intel Xeon).", "Together these used 44 vCPU-minutes."]}}